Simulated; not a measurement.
{"formula": "FrEuCl3", "space_group": "I4/mcm", "property": "band gap", "method": {"name": "HSE06, without phonons or spin–orbit coupling, but for the values that name the coupling", "program": "our DFT code", "known_error": "In our tests on three rock-salt chalcogenides of divalent europium, HSE06's gap was 1 to 1.5 eV narrower than the measured one, and we have no test on its other compounds."}, "notes": ["With divalent europium this gap depends on the code: VASP's is usually about 0.3 eV narrower than our DFT code's.", "That is with the moments along c, and is only an estimate, since a magnet's band edges may be other states in the two methods.", "The remaining notes are on the crystal's structure and ground state.", "Nearly all the compounds of Fr from which the hull is built are copies of like elements' compounds, so a missing competing phase is likelier than usual.", "r²SCAN can make the volume of a compound of divalent Eu 5% too small.", "r²SCAN puts europium's filled 4f states too high, so the real gap may be much wider than r²SCAN's.", "r²SCAN+rVV10 can choose the wrong magnetic order, or give one to a crystal that really has none."], "structure": {"cell": {"a": 7.825, "c": 11.315}, "sites": [["Fr", "4b", 0, 0.5, 0.25], ["Eu", "4c", 0, 0, 0], ["Cl", "4a", 0, 0, 0.25], ["Cl", "8h", 0.2046, 0.7046, 0]], "relaxed_in": "r²SCAN+rVV10", "starting_structure": "a guess, made by putting other elements into another crystal's structure, with its cell estimated from like compounds, by learned potentials and a fit to DFT's volumes"}, "values": {"band_gap_eV": 2.93, "gap_type": "direct", "valence_top_at": "Γ", "conduction_bottom_at": "Γ", "least_direct_gap_eV": 2.93, "band_gap_with_spin_orbit_eV": 2.63}, "ground_state": {"method": "r²SCAN+rVV10", "program": "our DFT code", "energy_above_hull_meV_per_atom": 0, "band_gap_eV": 0.97, "band_gap_with_spin_orbit_eV": 0.68, "magnetic_order": "ferromagnetic"}, "notes_on_the_results": {"notes": ["Both edges belong to the majority spin.", "The gap with spin–orbit coupling is HSE06's, less the 0.30 eV that the coupling takes from the gap in r²SCAN+rVV10 on this structure."]}, "run_times": {"this_property": ["Our DFT code, HSE06 single point with band energies (10 atoms, 3×3×3 k-mesh, bands at 4 k-points, spin-polarised): 41 s on 32 vCPUs (Intel Xeon)."]}}